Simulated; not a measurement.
{"series": "Splitting the dimer of MMe2, in the gas", "what_changes": "the central atom, M", "about": "These values are gathered from the members' own records, and the series may have further members that aren't given here. A pair of members is compared in the methods that have both. The methods disagree on it if two put it in opposite orders, each by more than any stated margin, and it's otherwise too close to tell if one is within that margin. Signs are counted likewise. A percentage is null where the mean size is within the margin. Agreement between methods doesn't show that they're right.", "quantities": [{"quantity": "the reaction's enthalpy at 298 K, in kJ/mol", "methods_and_checks": ["Single points, in Gaussian bases, on PBE0-D3(BJ) structures, with shared vibrational and spin–orbit terms. CCSD(T) is in a triple-zeta basis, with MP2's correction to quadruple zeta. A member may never have been made. The check that follows covers only the members that are marked as within it. On 20 measured enthalpies of splitting dimers (halides of Li, Na, K, Al, Ga, In, Sn and Fe, and Al2Me6), ωB97M-V is off by a mean of 5 kJ/mol (3.1%), and passes the marks that were set beforehand."], "members": [{"member": "BeMe2", "note": "The dimer is bridged by 2 Me.", "ωB97M-V": 64.6, "PBE0-D3(BJ)": 83.3, "r²SCAN-D4": 79.6, "ωB97M(2)": 63.6, "CCSD(T)": 69.9}, {"member": "MgMe2", "note": "The dimer is bridged by 2 Me.", "ωB97M-V": 98.4, "PBE0-D3(BJ)": 107.7, "r²SCAN-D4": 114.4, "ωB97M(2)": 96.9, "CCSD(T)": 106.6}, {"member": "CaMe2", "note": "The dimer is bridged by 3 Me.", "ωB97M-V": 207.4, "PBE0-D3(BJ)": 215.2, "r²SCAN-D4": 225.5, "ωB97M(2)": 212.7, "CCSD(T)": 224.9}, {"member": "SrMe2", "note": "The dimer is bridged by 3 Me.", "ωB97M-V": 221.5, "PBE0-D3(BJ)": 217.1, "r²SCAN-D4": 224.1, "ωB97M(2)": 227.6, "CCSD(T)": 240.5}, {"member": "BaMe2", "note": "The dimer is bridged by 4 Me.", "ωB97M-V": 208.5, "PBE0-D3(BJ)": 195.2, "r²SCAN-D4": 201.2, "ωB97M(2)": 211.3, "CCSD(T)": 208.6}, {"member": "ZnMe2", "note": "The lowest dimer found is a loose pair, with no bonded bridge.", "ωB97M-V": 8.0, "PBE0-D3(BJ)": 9.6, "r²SCAN-D4": 13.5, "ωB97M(2)": 9.9, "CCSD(T)": 10.9}, {"member": "CdMe2", "note": "The lowest dimer found is a loose pair, with no bonded bridge.", "ωB97M-V": 8.8, "PBE0-D3(BJ)": 10.7, "r²SCAN-D4": 14.4, "ωB97M(2)": 9.4, "CCSD(T)": 11.5}, {"member": "SiMe2", "note": "The dimer is held by a bond between its centres, with no bridge.", "ωB97M-V": 202.9, "PBE0-D3(BJ)": 249.4, "r²SCAN-D4": 257.0, "ωB97M(2)": 213.8, "CCSD(T)": 219.2}, {"member": "GeMe2", "note": "The dimer is held by a bond between its centres, with no bridge. ωB97M-V's reaction energy is 33 kJ/mol below CCSD(T)'s 175 (both electronic), so the main value is unsure. Its own record has more doubts.", "ωB97M-V": 127.9, "PBE0-D3(BJ)": 167.3, "r²SCAN-D4": 177.8, "ωB97M(2)": 150.1, "CCSD(T)": 161.1}, {"member": "SnMe2", "note": "It's within the check. The dimer is held by a bond between its centres, with no bridge.", "ωB97M-V": 116.8, "PBE0-D3(BJ)": 129.0, "r²SCAN-D4": 123.9, "ωB97M(2)": 122.9, "CCSD(T)": 119.0}, {"member": "PbMe2", "note": "The dimer is bridged by 1 Me.", "ωB97M-V": 48.2, "PBE0-D3(BJ)": 61.3, "r²SCAN-D4": 67.1, "ωB97M(2)": 55.3, "CCSD(T)": 54.6}], "agreement": {"margin": 4.0, "all methods": {"on_each_member's_sign": {"agree": 11, "disagree": 0}, "on_each_pair's_order": {"agree": 49, "disagree": 3, "too_close_to_tell": 3}}, "PBE0-D3(BJ) against ωB97M-V": {"on_each_member's_sign": {"agree": 11, "disagree": 0}, "on_each_pair's_order": {"agree": 49, "disagree": 3, "too_close_to_tell": 3}, "mean_difference": 12.1, "mean_absolute_difference_as_percent_of_the_mean_size": 12.8, "mean_absolute_difference_in_changes_between_members_as_percent_of_their_mean_size": 20.8}, "r²SCAN-D4 against ωB97M-V": {"on_each_member's_sign": {"agree": 11, "disagree": 0}, "on_each_pair's_order": {"agree": 49, "disagree": 3, "too_close_to_tell": 3}, "mean_difference": 16.9, "mean_absolute_difference_as_percent_of_the_mean_size": 15.2, "mean_absolute_difference_in_changes_between_members_as_percent_of_their_mean_size": 21.5}, "ωB97M(2) against ωB97M-V": {"on_each_member's_sign": {"agree": 11, "disagree": 0}, "on_each_pair's_order": {"agree": 51, "disagree": 0, "too_close_to_tell": 4}, "mean_difference": 5.5, "mean_absolute_difference_as_percent_of_the_mean_size": 5.0, "mean_absolute_difference_in_changes_between_members_as_percent_of_their_mean_size": 7.4}, "CCSD(T) against ωB97M-V": {"on_each_member's_sign": {"agree": 11, "disagree": 0}, "on_each_pair's_order": {"agree": 52, "disagree": 1, "too_close_to_tell": 2}, "mean_difference": 10.3, "mean_absolute_difference_as_percent_of_the_mean_size": 8.7, "mean_absolute_difference_in_changes_between_members_as_percent_of_their_mean_size": 11.6}}}]}